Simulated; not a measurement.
{"material": "amorphous As₂₆Sb₁₈Ge₁₄Se₄₂", "family": "selector and phase-change alloys", "design": {"base": "Se", "second": "Sb", "second_percent": 18, "third": "Ge", "third_percent": 14, "fourth": "As", "fourth_percent": 26}, "nominal_atomic_percent": {"As": 26.0, "Ge": 14.0, "Sb": 18.0, "Se": 42.0}, "method": "A learned potential (a NEP) cooled 6 melts of about 100 atoms (starting temperature 1200 K) at 0.7 K/ps, under 0.3 GPa, and another, PET-MAD, annealed them. r²SCAN+rVV10 then relaxed each glass's atoms and volume at 0 K. The melts were cooled under a load, which was chosen to bring six trial glasses near their measured densities. So fast a quench leaves more disorder than a real glass has, and the composition may really crystallise or unmix. VASP then calculated the cells in r²SCAN+rVV10 at one k-point, without spin. A cell counts as relaxed if no force is over 0.15 eV/Å. A learned potential proposes how the ions follow a strain or a field, and directions in which it slides are pinned. That can leave one cell's modulus a fifth too high. The moduli are Voigt's averages, an upper bound. Neighbours are counted within 0.4 Å of the sum of their covalent radii but not across four-membered rings, and their means are over the atoms. The mean bond length averages each kind of bond's median. The formation energy is from the elements' crystals and molecules, whose runs had their own cutoff and k-meshes, with no correction. The electrons' responses are plain r²SCAN's. The spectrum is of independent electrons on a finer mesh, with the empty bands raised by HSE06's shift. Tauc's line is fitted where α is 100,000 to 400,000 per cm. The index is at 1550 nm, from that spectrum alone. The index leaves out the defects' absorption, below the Tauc gap or under 0.25 eV in r²SCAN. A nearly gapless cell's index can be a fifth from the others'.", "check_against_measurements": {"summary": "Against measurements on chalcogenide films and glasses, this method's mean error, and its root-mean-square error in a change, were: density 3% low and 4% (32 cases, and 1 with no value); Young's modulus 14% low and 20% (32 cases); index 7% high and 11% (18 cases); dielectric constant κ 4% high and 24% (8 cases, and 2 with no value); Tauc gap 22% low and 29% (27 cases). Over amorphous materials of all sorts, they were 1% high and 2% for 50 bond lengths, and 1% high and 13% for 53 coordination numbers. Between like materials the Tauc gap did no better than predicting no change. There were too few cases to judge dielectric constant κ. No formation energy or thermal conductivity was compared.", "properties": {"density": {"bar": "met", "least_change_taken_as_resolved": "10%"}, "Young's modulus": {"bar": "missed, with an error in a change of 20%, against a bar of 13% and 44% for predicting no change", "least_change_taken_as_resolved": "22%"}, "refractive index": {"bar": "missed, with an error in a change of 11%, against a bar of 3.5% and 22% for predicting no change", "least_change_taken_as_resolved": "13%"}, "mean bond length": {"bar": "missed, with an error in a change of 2.7% among films, against a bar of 2% and 22% for predicting no change", "least_change_taken_as_resolved": "4%"}, "mean coordination number": {"bar": "missed, with an error in a change of 13% (15% among films), against a bar of 10% and 69% for predicting no change", "least_change_taken_as_resolved": "17%"}}, "failed": {"Tauc gap, between like materials": "an error in a change of 29%, against a bar of 9% and 24% for predicting no change"}}, "remarks": ["Tauc's line is fitted to the cells' mean r²SCAN spectrum of independent electrons, raised by that much, where α is 100,000 to 400,000 cm⁻¹."], "density_g_per_cm3": {"mean": 4.905, "standard_error": 0.016, "cells": 6}, "youngs_modulus_gpa": {"mean": 23.619, "standard_error": 0.588, "cells": 6}, "refractive_index": {"mean": 3.59, "standard_error": 0.058, "cells": 4}, "tauc_gap_ev": {"mean": 0.951, "standard_error": 0.044, "cells": 4}, "mean_coordination": {"mean": 2.74, "standard_error": 0.007, "cells": 6}, "mean_bond_length_angstrom": {"mean": 2.526, "standard_error": 0.002, "cells": 6}, "formation_energy_ev_per_atom": {"mean": -0.074, "standard_error": 0.003, "cells": 6}, "reuss_lower_bound_on_youngs_modulus_gpa": 21.136, "neighbours": {"As": {"As": {"number": 1.538, "median_distance_angstrom": 2.485}, "Ge": {"number": 0.474, "median_distance_angstrom": 2.484}, "Sb": {"number": 0.551, "median_distance_angstrom": 2.718}, "Se": {"number": 0.513, "median_distance_angstrom": 2.422}}, "Ge": {"As": {"number": 0.881, "median_distance_angstrom": 2.484}, "Ge": {"number": 0.048, "median_distance_angstrom": 2.516}, "Sb": {"number": 0.107, "median_distance_angstrom": 2.712}, "Se": {"number": 2.714, "median_distance_angstrom": 2.397}}, "Sb": {"As": {"number": 0.796, "median_distance_angstrom": 2.718}, "Ge": {"number": 0.083, "median_distance_angstrom": 2.712}, "Sb": {"number": 0.222, "median_distance_angstrom": 2.924}, "Se": {"number": 1.954, "median_distance_angstrom": 2.635}}, "Se": {"As": {"number": 0.317, "median_distance_angstrom": 2.422}, "Ge": {"number": 0.905, "median_distance_angstrom": 2.397}, "Sb": {"number": 0.837, "median_distance_angstrom": 2.635}}}, "spectrum": {"note": "Near and below the gap it includes the defect states that so fast a quench leaves.", "photon_energy_ev": [0.5, 1.0, 1.5, 2.0, 2.5, 3.0, 3.5, 4.0], "epsilon_2": [0.25, 3.079, 3.761, 6.838, 9.167, 11.005, 12.312, 12.414]}, "notes_on_the_results": {"remarks": ["Cell 1 gave no response to a field. Its ε∞ was very uneven or far too large, as a level in the gap can make it, and is left out.", "Cell 2 gave no response to a field. Its ε∞ was very uneven or far too large, as a level in the gap can make it, and is left out.", "Cell 3 gave no response to a field. The electrons didn't reach self-consistency.", "HSE06's highest filled and lowest empty levels at Γ, which may be a defect's, lie 0.54, 0.83, 1.04, 0.80 eV apart in the cells. It puts the six levels on each side of the gap 0.35 eV further apart, on average, than r²SCAN does.", "The cells' own indices are 3.677, 3.675, 3.427, 3.576, and those cells' mean density is 4.889 g/cm³."]}, "run_times": ["melt and quench on a learned NEP in LAMMPS, and an anneal on PET-MAD-S 1.6, 6 runs (100 atoms): 1,190 to 1,218 s each on 4 vCPUs (AMD EPYC).", "r²SCAN+rVV10 relaxation in VASP, 6 runs (100 atoms): 751 to 3,841 s each on 16 vCPUs (AMD EPYC).", "r²SCAN response to a field in VASP, 3 runs (100 atoms): 1,718 to 2,807 s each on 16 vCPUs (AMD EPYC, Intel Xeon).", "r²SCAN+rVV10 force constants in VASP, 2 runs (100 atoms): 497 to 682 s each on 16 vCPUs (AMD EPYC).", "r²SCAN+rVV10 elastic constants in VASP, 6 runs (100 atoms): 769 to 1,236 s each on 16 vCPUs (AMD EPYC, Intel Xeon).", "HSE06 levels in VASP, 4 runs (100 atoms): 217 to 424 s each on 16 vCPUs (AMD EPYC).", "r²SCAN optical spectrum in VASP, 4 runs (100 atoms): 470 to 1,241 s each on 16 vCPUs (AMD EPYC).", "r²SCAN+rVV10 force constants in VASP, with no result: 168 s on 16 vCPUs (AMD EPYC).", "r²SCAN response to a field in VASP, with no result: 9,150 s on 16 vCPUs (AMD EPYC)."]}